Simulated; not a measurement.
{"formula": "ScSbTe3", "space_group": "Pnma", "property": "point defect", "of": {"defect": "interstitial Te"}, "method": {"name": "DD-RSH-CAM supercell at one k-point, with the atoms held where r²SCAN+rVV10 left them after a search in PBEsol, and corrected for its size", "program": "VASP 6.6.1, with our DFT code for the band gap and the permittivities, and pydefect 0.10.1 for the correction", "known_error": "This sort of defect wasn't checked systematically, but donors' levels deeper than 0.1 eV were 0.4 eV from measured ones on average, and anion vacancies' 0.2 eV."}, "notes": ["Charges from 0 to −2 were calculated, in a supercell of 60 atoms whose images lie 10.5 Å apart. There, at one mean-value k-point, away from Γ, VASP relaxed nine defect structures with PBEsol, and then, with r²SCAN+rVV10, the best at each charge that the defect held. A relaxation stops, often at its first step in the second functional, once it is predicted to gain under 4 meV more in the first or 8 meV in the second, and that gain is counted. One that runs out of steps may have up to 50 meV left. The size correction (after Kumagai and Oba) uses a static permittivity of 19 to 35 by axis.", "Only its likeliest places were calculated, so a lower one may have been missed. Only the nearest neighbours are listed, so longer bonds may be left out.", "The remaining notes are on the crystal's structure and ground state.", "Without spin–orbit coupling, a narrow gap in r²SCAN+rVV10 of a compound of Sb, Te, Hg or Tl can be too wide as well as too narrow.", "With spin–orbit coupling a gap in r²SCAN+rVV10 is usually too narrow, so it needn't be nearer the real one than the gap without."], "caution": "Some of these results are doubtful; see the notes after them.", "values": {"host_band_gap_eV": 1.17, "stable_charges": [0, -2], "further_charges_may_be_stable": true, "transition_levels": [{"charges": "0/-2", "above_valence_band_eV": 0.89, "below_conduction_band_eV": 0.27}]}, "structure": {"cell": {"a": 10.54, "b": 4.187, "c": 14.708}, "sites": [["Sc", "4c", 0.1518, 0.25, 0.0357], ["Sb", "4c", 0.047, 0.25, 0.6447], ["Te", "4c", 0.1666, 0.25, 0.4688], ["Te", "4c", 0.2885, 0.25, 0.2102], ["Te", "4c", 0.4944, 0.25, 0.6212]], "relaxed_in": "r²SCAN+rVV10", "starting_structure": "a calculated one from the Alexandria database"}, "ground_state": {"method": "r²SCAN+rVV10", "program": "our DFT code", "energy_above_hull_meV_per_atom": 21, "magnetic_order": "none"}, "notes_on_the_results": {"notes": ["VASP then ran DD-RSH-CAM on three of the defect's structures and on the perfect cell, with the atoms held. Those are the states that were stable in r²SCAN or might become so, and the hybrid hasn't tested any other charge. The valence-band top is the perfect cell's highest level, moved by r²SCAN's step from its k-point to the true top, and the gap of 1.2 eV is DD-RSH-CAM's by our DFT code. These values leave out spin–orbit coupling, which narrows the ground state's gap by 0.16 eV. DD-RSH-CAM's share of exact exchange falls from 100% at short range to 8% at long range, which is the inverse of the crystal's electronic permittivity, and is half way between at 0.4 Å.", "As the Fermi level rises through the gap, the defect's charge goes from 0 to −2. (0/−2) lies 0.89 eV above the valence-band top and 0.27 eV below the conduction-band bottom. It takes more than one electron at once (negative U), and there the charge −1 lies 0.12 eV higher. No positive state was found to be stable in the gap.", "Counting from the valence-band top, the study from r²SCAN+rVV10's energies, in HSE06's gap of 1.2 eV, has (0/−2) at 0.80 eV. That puts (0/−2) 0.35 eV below HSE06's conduction-band bottom.", "At a charge of −2, it has 1 Sc at 2.93 Å, 1 Sb at 2.93 Å and 5 Te at 3.06 to 3.43 Å. At a charge of 0, it has 3 Te at 2.72 to 3.31 Å and 2 Sc at 2.75 to 3.02 Å, and one Te atom has moved 1.2 Å away from it.", "No run was made at a positive charge, since the search stops where PBEsol shows no level of the defect's own for more holes, so such a state isn't ruled out. That near the conduction-band bottom, and at so high a charge, (0/−2) may not lie in the gap at all, given the error of the correction for the cell's size.", "The remaining notes are on the crystal's structure and ground state.", "The ground state's band edges weren't searched for again with spin–orbit coupling, so its gap with that may be too wide."]}, "run_times": {"this_property": ["Our DFT code, r²SCAN DFPT permittivity and Born charges with their ground state (20 atoms, 48 k-points, 180-point k-mesh for the density and further k-points of its own for the field's response): 9.1 min on 16 vCPUs (AMD EPYC).", "Our DFT code, RPA@r²SCAN dielectric matrix at one q-point with its ground state (20 atoms, 2 k-points, 2,707 empty bands, 100 eV screening cutoff): 2.9 min on 16 vCPUs (AMD EPYC).", "Our DFT code, DD-RSH-CAM single point (20 atoms, 24 k-points): 6.6 min on 32 vCPUs (AMD EPYC).", "Our DFT code, DD-RSH-CAM's screened stand-in single point with band energies (20 atoms, 24 k-points, bands at 5 k-points): 9.0 min on 32 vCPUs (AMD EPYC).", "Our DFT code, r²SCAN single point, 2 runs (20 atoms): 11 s (16 k-points) and 35 s (60 k-points) on 4 vCPUs.", "Our DFT code, r²SCAN single point with band energies, 2 runs (20 atoms, 48 k-points): 9 s (bands at 12 k-points) and 27 s (bands at 75 k-points) on 16 vCPUs (AMD EPYC).", "Our DFT code, r²SCAN single point with band energies (20 atoms, 32 k-points, bands at 4 k-points): 28 s on 4 vCPUs (Intel Xeon 6975P-C).", "Our DFT code, HSE06 single point with band energies (20 atoms, 24 k-points, bands at 5 k-points): 6.2 min on 32 vCPUs (AMD EPYC).", "Our DFT code, r²SCAN DFPT Γ-point phonons, permittivity and Born charges with their ground state (20 atoms, 48 k-points, 180-point k-mesh for the density and further k-points of its own for the field's response): 19 s on one H100 GPU.", "Our DFT code, r²SCAN DFPT Γ-point phonons with their ground state (20 atoms, 144 k-points): 6.0 min on 16 vCPUs (AMD EPYC).", "pydefect, finite-size charge corrections, 8 runs: 2 to 3 s each on 4 vCPUs, summing to 20 s.", "Its runs, timed or not, include those on the perfect crystal, and the semilocal search for the defect's structures."]}}